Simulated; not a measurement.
{"formula": "Co2HfIn", "space_group": "Fm-3m", "property": "optical response and colour of a metal", "method": {"name": "r²SCAN", "program": "dft", "known_error": "In our tests on 21 metals, its reflectance near 633 nm missed the measured one by 4 percentage points in the median, but by 19 to 28 in copper, TiN and AuAl₂, and in an earlier test by 38 in VN."}, "notes": ["The spectrum is that of independent particles, without local fields or spin–orbit coupling. The free electrons' damping isn't calculated, but taken as 0.1 eV. The transitions between bands are smeared by 0.1 eV, and their lifetimes, which would smooth peaks and dips, are left out.", "A reflectance is a flat surface's at normal incidence, and the colour is that of its mirror reflection in daylight. They and ε are means over polarisations. The film is free-standing and has that mean ε, and the sunlight is AM1.5G. The sphere is far smaller than the wavelength, and a value for a range is a mean over photon energy. The dip is the lowest clear local minimum from 390 to 750 nm, and its place is only rough.", "These are the figures of the magnetic order that is given, and can change much with that order. The plasma energy and colour can be far off if the moments are false. Its magnetic order, with its orbitals, has less symmetry than the structure, and so adds to any difference between polarisations. Domains, or warmth, would average that part out.", "The lowest plasmon is taken as the first energy at which ε₁ rises through zero with an ε₂ under 2, or under 5 if that zero is sharp. The strongest peak of energy loss can lie far higher. Over 8 eV ε₁ often grazes zero, so the plasmon can be many eV wide, and another zero could have counted. Its energy hasn't been tested against measurement.", "The remaining notes are on the crystal's structure and ground state.", "r²SCAN can give a metal moments that are too large, or that the real one lacks, and can choose the wrong order."], "caution": "The crystal's structure or ground state is in some doubt; see the notes after the results.", "values": {"unscreened_plasma_energy_of_free_electrons_eV": 3.75, "polarisation_of_plasmon_and_onset": "in the direction in which the crystal conducts best", "lowest_plasmon_eV": 14.3, "interband_onset_eV": null, "reflectance_percent": {"450 nm": 48, "550 nm": 44, "633 nm": 45, "650 nm": 45}, "permittivity_at_633_nm": {"ε1": 10, "ε2": 17}, "dip_in_reflectance": {"wavelength_nm": 550, "reflectance_percent": 44}, "interband_ε2": {"0.5 eV": 20, "0.75 eV": 18, "1 eV": 19, "1.25 eV": 17, "1.5 eV": 15, "2 eV": 17, "3 eV": 14, "5 eV": 10}, "colour_CIELAB": {"L*": 73, "a*": 1, "b*": -4, "C*": 4}, "sunlight_absorbed_by_an_opaque_piece_percent": 50, "daylight_through_a_10_nm_film_percent": 25, "width_of_hyperbolic_range_eV": null, "absorption_of_a_small_sphere_in_water_um2_per_um3": {"400 to 700 nm": 12, "700 to 1350 nm": 5.8}, "mean_interband_ε2_from_800_to_2500_nm": 18}, "structure": {"cell": {"a": 6.25}, "sites": [["Co", "8c", 0.25, 0.25, 0.25], ["Hf", "4a", 0, 0, 0], ["In", "4b", 0.5, 0.5, 0.5]], "relaxed_in": "r²SCAN", "starting_structure": "a calculated one from the Materials Project"}, "ground_state": {"method": "r²SCAN", "program": "dft", "energy_above_hull_meV_per_atom": 0, "magnetic_order": "antiferromagnetic"}, "notes_on_the_results": {"notes": ["The free electrons' plasma energy is 3.75 eV (4.5 along a, 4.5 along b and 1.2 along c). The plasmon is given for light polarised in the direction in which the crystal conducts best. That polarisation's ε₁ first rises through zero at 1.42 eV, but with an ε₂ of 16 that is too damped to count as a plasmon. The lowest zero that is sharp, or has little loss, is the plasmon at 14.30 eV.", "Up to 8 eV, the mean ε₂ of the transitions between bands has local peaks of 20 at 2.6 eV and 17 at 4.2 eV. For light polarised in the direction in which the crystal conducts best, the ε₂ of the transitions between bands is already over 1 at 0.3 eV, the lowest energy that is looked at, so no onset is given. A clear window, in which it stays under 1 just above the plasmon, is looked for only where the plasmon lies under 5 eV.", "At 633 nm, by axis, ε is 5.3 + 12i along a, 5.3 + 12i along b and 20 + 27i along c. Depending on the polarisation, the reflectance runs from 41 to 54%, a contrast of 13 points.", "The absorption of a small sphere of it in water has no strong, clear peak between 0.5 and 5 eV, but rises to 52 μm² per μm³ by 5 eV. The sphere's plasmon needs ε₁ near −3.5 and a small ε₂.", "From 0.34 eV to 0.59 eV the crystal is hyperbolic: ε₁ is negative for one polarisation and positive for another, and in both larger in size than ε₂. The loss matters least at 0.48 eV, where ε is −55 + 41i along a and 22 + 16i along c. Its lower end is set by the positive ε₁, and just beyond it ε is 20 + 20i along c. Its upper end is set by the negative ε₁, and just beyond it ε is −30 + 30i along a.", "The order of its spins splits polarisations that the structure makes alike, so its contrast between polarisations and any hyperbolic range may owe something to that order, and aren't given as values.", "The remaining notes are on the crystal's structure and ground state.", "In its magnetic order, a distortion strains the crystal by up to 2.0%, which is averaged out in the structure that is given."]}, "run_times": {"this_property": ["r²SCAN single point with independent-particle optics (8 atoms, 720 k-points, 180-point k-mesh for the optics, 142 bands, k·p interpolation between the k-points, spin-polarised): 3.4 min on 4 vCPUs (AMD EPYC)."]}}